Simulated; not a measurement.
{"formula": "(C4H8O2S2)(C4H6O4)", "space_group": "P-1", "property": "Bader charges", "method": {"name": "r²SCAN+rVV10, with Bader's analysis of the density", "program": "our DFT code", "known_error": "In our tests on over 100 crystals, our DFT code's and VASP's mean charges of an element differed by 0.01 e in the median, and by about 0.3 e at most, in perchlorates, where our DFT code's match a calculation with all the electrons."}, "notes": ["Sites are numbered by element in the order of the structure's list, and are given only where an element's atoms differ by 0.05 e or more.", "A Bader charge is not an oxidation state: in a salt it's usually smaller, and in an alloy it also counts how the atoms share the space.", "Our own script averages the atoms' charges, and gives any maximum of the density on a bond between two like atoms of a non-metal or metalloid to those atoms.", "The remaining notes are on the crystal's structure and ground state.", "In a crystal of molecules, the gap in r²SCAN+rVV10 was typically 35 to 45% narrower than by G₀W₀ in our tests."], "structure": {"cell": {"a": 6.04, "b": 6.573, "c": 7.646, "alpha": 91.06, "beta": 80.07, "gamma": 62.57}, "sites": [["C", "2i", 0.0346, 0.0866, 0.4554], ["C", "2i", 0.1518, 0.1837, 0.5683], ["C", "2i", 0.3428, 0.7523, 0.9585], ["C", "2i", 0.3782, 0.3379, 0.0385], ["H", "2i", 0.1374, 0.7654, 0.569], ["H", "2i", 0.1654, 1.0109, 0.3271], ["H", "2i", 0.2185, 0.8188, 0.0905], ["H", "2i", 0.2552, 0.4283, 0.167], ["H", "2i", 0.2826, 0.8868, 0.8689], ["H", "2i", 0.3387, 0.1984, 0.0018], ["H", "2i", 0.3572, 0.3346, 0.5594], ["O", "2i", 0.1218, 0.1872, 0.731], ["O", "2i", 0.2869, 0.2705, 0.4745], ["O", "2i", 0.4672, 0.4227, 0.7007], ["S", "2i", 0.2715, 0.5359, 0.8736]], "relaxed_in": "r²SCAN+rVV10", "starting_structure": "a measured one from the Crystallography Open Database"}, "values": {"mean_charges_e": {"C": 0.34, "H": 0.17, "O": -1.27, "S": 1.25}, "charges_of_unlike_sites_e": {"C1": 0.01, "C2": 1.67, "C3": -0.17, "C4": -0.14, "H1": 0.07, "H2": 0.05, "H3": 0.11, "H4": 0.12, "H5": 0.12, "H6": 0.07, "H7": 0.65, "O1": -1.26, "O2": -1.23, "O3": -1.33}, "mean_basin_volumes_Å3": {"C": 7.9, "H": 5.0, "O": 16.5, "S": 15.5}}, "ground_state": {"method": "r²SCAN+rVV10", "program": "our DFT code", "energy_above_hull_meV_per_atom": 170, "magnetic_order": "none"}, "run_times": {"this_property": ["Our DFT code, r²SCAN+rVV10 single point with Bader charges (30 atoms, 144 k-points): 20 s on 16 vCPUs (Intel Xeon)."]}}